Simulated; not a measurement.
{"formula": "BaHgO2", "space_group": "R-3m", "property": "lattice thermal conductivity", "of": {"temperature_K": 600}, "method": {"name": "the phonons' Boltzmann equation with three-phonon, four-phonon and isotope scattering, and wave-like tunnelling between branches, on forces from r²SCAN", "program": "The DFT code, phono3py 4.13 and FourPhonon 1.3, with our own scripts for the force constants", "known_error": "In our test of r²SCAN near 300 K on 7 crystals with such strongly damped phonons, it was typically a factor of 1.4 from the measured value, and mostly too low."}, "notes": ["The crystal is taken as perfectly ordered, and any mixing of its elements on one kind of site, as in a solid solution, would usually lower the conductivity, and greatly if their masses differ widely.", "The conductivity is a mean over directions, for the perfect lattice as it is at 0 K, whether or not that survives to this temperature.", "The force constants were fitted to the forces in 108 randomly displaced supercells, with Born charges found by perturbation theory with r²SCAN.", "The strongest bonds set the cubic forces' share, which says little of a loosely held atom.", "The carriers' medians are weighted by the heat that each mode carries, and that of the free path needn't be the product of the other two. These medians follow whichever modes still carry the heat, so more scattering can raise them.", "Branches are counted from the lowest at each wavevector.", "The phonons' mesh has 3,249 wavevectors, and a listed mode's share of the heat is that of all its equivalent wavevectors together. The modes nearest Γ also stand for the longer waves that the mesh misses, so their shares, and those of the lowest frequencies, depend on the mesh. The four-phonon rates are sampled at random, so the lifetime and share of a mode that is scattered mostly that way can be far off.", "Tunnelling between branches is in the conductivity, and is left out of the shares of the heat and of the medians.", "Wavevectors q are in the reciprocal axes of the conventional cell.", "The values leave out spin–orbit coupling.", "The remaining notes are on the crystal's structure and ground state.", "The gap in r²SCAN is typically 20 to 30% too narrow, by our tests."], "caution": "Some of these results are doubtful; see the notes after them.", "structure": {"cell": {"a": 4.125, "c": 19.403}, "sites": [["Ba", "3a", 0, 0, 0], ["Hg", "3b", 0, 0, 0.5], ["O", "6c", 0, 0, 0.3988]], "relaxed_in": "r²SCAN", "starting_structure": "a calculated one from the Materials Project"}, "values": {"conductivity_W_per_m_K": 3.3, "conductivity_by_axis_W_per_m_K": {"a": 2.7, "b": 2.7, "c": 4.5}, "isotopically_pure_conductivity_W_per_m_K": 3.3, "conductivity_in_100_nm_grains_W_per_m_K": 2.4, "conductivity_by_axis_within_one_100_nm_grain_W_per_m_K": {"a": 1.9, "b": 1.9, "c": 3.3}, "frequency_below_which_heat_is_carried_in_100_nm_grains_cm-1": {"50%": 37, "90%": 112}, "percent_of_heat_by_the_lowest_three_branches_in_100_nm_grains": 79, "lattice_thermal_diffusivity_mm2_per_s": 2.0, "isochoric_heat_capacity_MJ_per_m3_K": 1.67, "heat_carriers": {"median_free_path_nm": 25, "median_speed_km_per_s": 1.8, "median_lifetime_ps": 14, "percent_of_heat_capacity_that_carries_half_the_heat": 2.1}, "frequency_below_which_heat_is_carried_cm-1": {"50%": 32, "90%": 94}, "percent_of_heat_by_frequency_cm-1": {"0 to 25": 32, "25 to 50": 45, "50 to 75": 9, "75 to 100": 6, "100 to 125": 2, "125 to 150": 1, "150 to 175": 0, "175 to 200": 0, "200 to 225": 1, "over 225": 5}, "percent_of_heat_by_branch": {"1": 30, "2": 36, "3": 18, "4": 3, "5": 5, "6": 2, "7 to 12": 6}, "modes_that_carry_the_most_heat": [{"branch": 2, "at": "q = (1/19, 0, 0)", "equivalent_wavevectors": 6, "frequency_cm-1": 8, "speed_km_per_s": 1.6, "lifetime_ps": 270, "percent_of_heat": 2.9}, {"branch": 3, "at": "q = (1/19, 0, 0)", "equivalent_wavevectors": 6, "frequency_cm-1": 15, "speed_km_per_s": 3.0, "lifetime_ps": 73, "percent_of_heat": 2.8}, {"branch": 2, "at": "q = (1/19, 1/19, 1/3)", "equivalent_wavevectors": 12, "frequency_cm-1": 19, "speed_km_per_s": 2.0, "lifetime_ps": 92, "percent_of_heat": 2.5}, {"branch": 3, "at": "q = (1/19, 0, 1/3)", "equivalent_wavevectors": 6, "frequency_cm-1": 28, "speed_km_per_s": 4.3, "lifetime_ps": 23, "percent_of_heat": 1.9}, {"branch": 3, "at": "q = (0, 1/19, 1/3)", "equivalent_wavevectors": 6, "frequency_cm-1": 28, "speed_km_per_s": 4.2, "lifetime_ps": 22, "percent_of_heat": 1.7}, {"branch": 2, "at": "q = (0, 1/19, 1/3)", "equivalent_wavevectors": 6, "frequency_cm-1": 14, "speed_km_per_s": 2.1, "lifetime_ps": 78, "percent_of_heat": 1.5}, {"branch": 2, "at": "q = (0, 2/19, 1/3)", "equivalent_wavevectors": 6, "frequency_cm-1": 19, "speed_km_per_s": 2.4, "lifetime_ps": 75, "percent_of_heat": 1.4}, {"branch": 2, "at": "q = (1/19, 0, 1/3)", "equivalent_wavevectors": 6, "frequency_cm-1": 13, "speed_km_per_s": 2.0, "lifetime_ps": 74, "percent_of_heat": 1.4}], "heat_capacity_weighted_anharmonic_linewidth_percent_of_frequency": 7.7, "cubic_forces_at_classical_thermal_displacements_percent_of_harmonic": 29, "four_phonon_percent_of_heat_carrying_phonons_scattering": 23, "tunnelling_percent_of_conductivity": 5}, "ground_state": {"method": "r²SCAN", "program": "dft", "energy_above_hull_meV_per_atom": 0, "magnetic_order": "none"}, "notes_on_the_results": {"notes": ["The conductivity would be 35% higher without four-phonon scattering, and 3% lower in the relaxation-time approximation.", "Our own correction for the longest sound waves, which phono3py's mesh samples poorly, gives 7% of the conductivity.", "The grains' walls are taken to scatter every phonon. The conductivity in grains includes 0.18 W/(m K) of tunnelling, which was calculated again with the walls' scattering added to the modes' widths. The values by axis within one grain include tunnelling.", "Tunnelling isn't calculated again for the mean values without four-phonon scattering and with one isotope of each element, but is held at 0.18 W/(m K).", "By the fitted force constants, the lowest optical mode at Γ is 77 cm⁻¹, moving the atoms mostly perpendicular to c, with 57% of its kinetic energy on Ba and 42% on Hg; and the lowest mode of the waves that double the cell, at q = (0, 0, 3/2), is 23 cm⁻¹, moving the atoms mostly perpendicular to c, with 80% of its kinetic energy on Ba and 20% on O. Under 40 cm⁻¹ the fit can be off by tens of cm⁻¹, and can hide a weak instability. A mode can be low because its atoms are heavy, so these shares needn't show which atom is held most loosely.", "At 600 K its phonons are strongly damped. Heat then also shifts their frequencies, which is left out, and can change the value by a third or more.", "A separate calculation of its harmonic spectrum, by frozen waves, found no imaginary mode at its own wavevectors.", "The remaining notes are on the crystal's structure and ground state.", "Only estimates put some other structures of this formula higher, so one may still be lower. They rest partly on a stored DFT result in the DFT code's r²SCAN+rVV10, shifted by a fit to the scale of the DFT code's r²SCAN, and partly on structures that a learned potential relaxed, and DFT didn't."]}, "run_times": {"this_property": ["Drawing of randomly displaced supercells: 1 s on 4 vCPUs (Intel Xeon).", "r²SCAN single point, 108 runs: from 7 s (16 atoms, 2×2×2 k-mesh) to 30 s (32 atoms, 2×2×2 k-mesh) on 4 vCPUs (AMD EPYC), summing to 25 min.", "r²SCAN single point, 4 runs (32 atoms): from 10 s (12 k-points) to 16 s (18 k-points) on 16 vCPUs (AMD EPYC), summing to 53 s.", "r²SCAN DFPT permittivity and Born charges with their ground state (4 atoms, 108 k-points, further k-points of its own for the field's response): 13 s on 4 vCPUs (AMD EPYC).", "phono3py and FourPhonon, phonon Boltzmann transport with three-phonon scattering and randomly sampled four-phonon processes, after a fit of force constants to given forces (4 atoms, 3,249 three-phonon q-points): 2.1 min on 16 vCPUs (AMD EPYC).", "Together these used 2.5 vCPU-hours."]}}